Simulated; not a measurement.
{"formula": "CrSb2", "space_group": "P-1", "property": "plasma frequency and Fermi velocity", "method": {"name": "r²SCAN", "program": "The DFT code and BoltzTraP2 26.3.1", "known_error": "In our tests on 28 metals, its plasma frequencies missed the measured ones by 13% in the median and were mostly too high, most of all in the magnets Fe and FeSn, at 1.7 and 2.6 times the measured."}, "notes": ["BoltzTraP2 interpolated the bands from 7868 irreducible k-points. The sums over the Fermi surface are at 300 K, without spin–orbit coupling. The plasma frequency is Drude's, unscreened. All electrons are taken to have one mean free path λ, which isn't calculated. Correlations that make electrons heavier are left out.", "These are the figures of the magnetic order that is given, and can change much with that order.", "The remaining notes are on the crystal's structure and ground state.", "r²SCAN puts the magnetic metals Cr, Fe and Co too low in energy beside many of their compounds, so one that has been made can seem unstable, most of all where that element is among its competing phases.", "r²SCAN can give a metal moments that are too large, or that the real one lacks, and can choose the wrong order.", "r²SCAN's large moments on Cr made several metals' volumes over 5% too large in our tests."], "caution": "Some of these results are doubtful; see the notes after them.", "structure": {"cell": {"a": 4.858, "b": 4.933, "c": 7.232, "alpha": 100.74, "beta": 109.12, "gamma": 103.45}, "sites": [["Cr", "2i", 0.2019, 0.4607, 0.2428], ["Sb", "2i", 0.1671, 0.3092, 0.5972], ["Sb", "2i", 0.2961, 0.9438, 0.1048]], "relaxed_in": "r²SCAN", "starting_structure": "a calculated one from the Materials Project"}, "values": {"plasma_frequency_eV": 1.06, "rms_fermi_velocity_1e5_m_per_s": 2.72, "resistivity_times_mean_free_path_1e-16_ohm_m2": 132, "lowest_plasma_frequency_eV": 0.8, "highest_plasma_frequency_eV": 1.3, "resistivity_times_mean_free_path_along_best_axis_1e-16_ohm_m2": 95.5, "resistivity_times_mean_free_path_along_worst_axis_1e-16_ohm_m2": 206}, "ground_state": {"method": "r²SCAN", "program": "dft", "energy_above_hull_meV_per_atom": 159, "magnetic_order": "antiferromagnetic"}, "notes_on_the_results": {"notes": ["The plasma frequency is 1.30 eV at 22° from [1−11], 1.00 at 9° from [110] and 0.80 at 13° from [011], with a root mean square of 1.06. On their own k-mesh, these sums have 0.15 states per eV and atom at the Fermi level.", "The resistivity times λ is 95.5 × 10⁻¹⁶ Ω m² at 23° from [1−10], 135 at 10° from [110] and 206 at 14° from [011], with a harmonic mean of 132.", "In this method it has few carriers, whose number rests on a slight overlap of the bands, so these figures are only rough.", "The remaining notes are on the crystal's structure and ground state.", "The crystal's relaxation began in space group I4/mcm with 6 atoms in the primitive cell, and didn't keep that symmetry.", "Another structure of this formula, a measured one (COD 9012573) in space group Pnnm, lies 143 meV per atom below the crystal.", "The ground state's bands, in r²SCAN, touch or overlap only slightly, and that functional can close a real gap."]}, "run_times": {"this_property": ["r²SCAN single point with band energies, 23 runs (12 atoms, 288 k-points, spin-polarised): from 78 s (bands at 320 k-points) to 7.5 min (bands at 715 k-points) on 16 vCPUs (Intel Xeon), summing to 72 min.", "BoltzTraP2, band interpolation and Boltzmann transport, 4 runs (12 atoms, 10 bands): from 6 s (146 irreducible k-points) to 54 s (2,984 irreducible k-points) on 4 vCPUs (Intel Xeon), summing to 72 s.", "BoltzTraP2, band interpolation and Boltzmann transport (12 atoms, 10 bands, 7,868 irreducible k-points): 2.7 min on 32 vCPUs (AMD EPYC).", "Together these used 21 vCPU-hours."]}}